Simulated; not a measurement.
{"formula": "C10H24CuN4O14", "space_group": "P-1", "property": "band gap", "method": {"name": "HSE06, without phonons or spin–orbit coupling", "program": "dft", "known_error": "In our tests on nine magnetic oxides of copper, HSE06's gap was always wider than the measured one, by 1.4 eV on average."}, "notes": ["The least direct gap is taken within one spin.", "HSE06's band edges were sought on its k-mesh, at points where the ground state's bands lie at or near their edges, and where its own levels pointed to a narrower gap. So a place that symmetry doesn't fix is usually taken from those bands, and is only rough.", "Excitations within a partly filled d shell can absorb light far below this gap.", "Coordinates of k are in the reciprocal axes of the conventional cell.", "The remaining notes are on the crystal's structure and ground state.", "r²SCAN binds monovalent Cu in oxides too weakly against divalent Cu and the metal, by about 0.1 eV for each Cu atom in our test against measurement. So it makes Cu₂O unstable against CuO and Cu, though the real one is stable.", "r²SCAN+rVV10 can choose the wrong magnetic order, or give one to a crystal that really has none."], "caution": "The crystal's structure or ground state is in some doubt; see the notes after the results.", "structure": {"cell": {"a": 6.582, "b": 7.501, "c": 10.055, "alpha": 72.33, "beta": 85.34, "gamma": 69.85}, "sites": [["N", "2i", 0.0664, 0.2915, 0.3857], ["N", "2i", 0.4759, 0.3804, 0.3788], ["H", "2i", -0.0336, 0.4387, 0.3507], ["H", "2i", -0.0266, 0.2018, 0.3966], ["H", "2i", 0.1232, 0.2696, 0.4844], ["H", "2i", 0.1783, 0.3804, 0.9215], ["H", "2i", 0.1825, 0.2397, 0.1947], ["H", "2i", 0.2159, 0.5766, 0.9158], ["H", "2i", 0.2603, 0.5359, 0.2099], ["H", "2i", 0.3532, 0.0879, 0.3425], ["H", "2i", 0.3371, 0.8179, 0.2087], ["H", "2i", 0.398, 0.7443, 0.5772], ["H", "2i", 0.4891, 0.3489, 0.179], ["H", "2i", 0.5298, 0.2241, 0.9182], ["Cu", "1a", 0, 0, 0], ["C", "2i", 0.1337, 0.1909, 0.7529], ["C", "2i", 0.1399, 0.989, 0.7404], ["C", "2i", 0.248, 0.2391, 0.2908], ["C", "2i", 0.3695, 0.3854, 0.2566], ["C", "2i", 0.428, 0.5272, 0.4356], ["O", "2i", 0.0695, 0.2221, 0.8693], ["O", "2i", 0.1039, 0.8693, 0.8527], ["O", "2i", 0.1756, 0.9574, 0.6254], ["O", "2i", 0.1858, 0.3091, 0.6523], ["O", "2i", 0.2781, 0.433, 0.9504], ["O", "2i", 0.2856, 0.6924, 0.3946], ["O", "2i", 0.3547, 0.8788, 0.1102]], "relaxed_in": "r²SCAN+rVV10", "starting_structure": "a measured one from the Crystallography Open Database"}, "values": {"band_gap_eV": 4.53, "gap_type": "between opposite spins", "valence_top_at": "zone-boundary point k = (0, 0, 0.5)", "conduction_bottom_at": "zone-boundary point k = (0, 0.5, 0)", "least_direct_gap_eV": 4.54, "least_direct_gap_at": "near k = (0.17, 0.33, 0.5)", "sizes_of_the_largest_moments_within_atomic_spheres_μB": {"Cu": 0.78}}, "ground_state": {"method": "r²SCAN+rVV10", "program": "dft", "energy_above_hull_meV_per_atom": 117, "band_gap_eV": 1.64, "magnetic_order": "ferromagnetic", "kind_of_order_is_decided_in_this_method": false}, "notes_on_the_results": {"notes": ["The valence top is in the majority spin, and the conduction bottom in the other.", "The remaining notes are on the crystal's structure and ground state.", "The crystal's relaxation moved far from the starting structure.", "Its volume ends 6% smaller than in the measured structure from which it began. The calculation leaves out thermal and zero-point expansion.", "The magnetic order is undecided, since the lowest states are too close to rank with confidence."]}, "run_times": {"this_property": ["HSE06 single point with band energies (53 atoms, 18 k-points, bands at 7 k-points, spin-polarised): 42 s on 16 vCPUs (AMD EPYC)."]}}